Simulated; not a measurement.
{"formula": "BaAuIn2Al", "space_group": "I4mm", "property": "Mössbauer parameters", "of": {"nucleus": "197Au"}, "method": {"name": "r²SCAN", "program": "dft", "known_error": "Those of linear gold(I) were 11 to 38% too small, and those of square-planar gold(III) up to 1.9 mm/s off, most of all where the measured one is near zero."}, "notes": ["Spin–orbit coupling is left out, which can move the gradients at and beside Au and In. In our tests it moved some heavy elements' by next to nothing, and Bi's in Bi₂Se₃ by over half.", "The line was fitted to shifts from −1.47 to +2.45 mm/s, so one outside that range may be further off."], "values": {"sites": {"Au": {"isomer_shift_mm_per_s": null, "quadrupole_splitting_mm_per_s": -1.05, "Vzz_1e21_V_per_m2": -9.94, "asymmetry": 0, "Vzz_axis": "along c (towards a neighbouring Al)"}}}, "structure": {"cell": {"a": 4.713, "c": 11.73}, "sites": [["Ba", "2a", 0, 0, 0], ["Au", "2a", 0, 0, 0.392], ["In", "4b", 0, 0.5, 0.2512], ["Al", "2a", 0, 0, 0.6078]], "relaxed_in": "r²SCAN", "starting_structure": "a calculated one from the Open Quantum Materials Database"}, "ground_state": {"method": "r²SCAN", "program": "dft", "energy_above_hull_meV_per_atom": 45, "magnetic_order": "none"}, "notes_on_the_results": {"notes": ["The parameters are for atoms at rest. Velocities are for the γ ray of 77.3 keV. The splitting has the sign of eQVzz, for the ground level's tabulated quadrupole moment Q of +547 mb (Stone, IAEA, INDC(NDS)-0833, 2021).", "At Au the isomer shift comes out as +4.26 mm/s.", "By Löwdin's projections in the DFT code, Au's d orbitals hold 9.62 electrons, and dxy + dx²−y² − (dxz + dyz)/2 − dz² is +0.02, with z along the axis of Vzz. These counts move charge from anions to cations, so they compare only between sites with like neighbours, and to about 0.03 electron. A positive imbalance makes Vzz more positive, but uneven p orbitals, which aren't counted, often outweigh it.", "The isomer shift is against a source in Pt, from the density at the nucleus by a straight line that is fitted to the measured shifts of 12 sites. It misses those by nearly a fifth of their range, so the shift isn't given as a value."]}, "run_times": {"this_property": ["r²SCAN single point with electric field gradients (5 atoms, 3,087 k-points): 73 s on 4 vCPUs (Intel Xeon).", "r²SCAN single point with electric field gradients on a coarser k-mesh as a check (5 atoms, 1,600 k-points): 18 s on 4 vCPUs (Intel Xeon).", "r²SCAN single point (5 atoms, 864 k-points): 27 s on 4 vCPUs (AMD EPYC).", "Together these used 7.9 vCPU-minutes."]}}